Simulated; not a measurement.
{"formula": "SmTbCF2", "space_group": "P3m1", "property": "relaxed structure and formation energy", "method": {"name": "r²SCAN", "program": "our DFT code", "known_error": "On compounds of trivalent lanthanides with 4f in the core in our tests, it missed measured volumes by 1.5% and five formation enthalpies by 0.1 eV per atom on average. Its competing phases and elements may have used any of our builds. Put on one zero, their energies agreed within 0.13 meV per atom in nine of ten, but about one magnetic run in fifty ended in another state."}, "notes": ["A learned potential took the relaxation's first steps, and DFT finished it. No distortion of lower symmetry was looked for, except any that an order of spins or orbitals brings, so the crystal may be unstable against one.", "The hull is built from a list of measured and predicted phases of these elements, in the same method. Most of those were relaxed by a learned potential and then loosely by DFT, which in a few left the potential's cell as it was.", "A label such as F1 counts that element's sites, in the structure's order.", "Our list of phases has no other structure of this formula, so none was compared.", "Sm and Tb are calculated as trivalent, with their 4f electrons held in the core, so those moments and levels are left out. Their PAW files are pslibrary's, regenerated with an added f projector that was set by agreement with VASP.", "The gap in r²SCAN is typically 20 to 30% too narrow, by our tests."], "values": {"formation_energy_eV_per_atom": -2.666, "energy_above_hull_meV_per_atom": 3, "band_gap_eV": 1.28, "gap_is_direct": false, "least_direct_gap_eV": 1.36, "density_g_per_cm3": 7.75, "volume_Å3_per_atom": 15.41, "magnetic_order_without_4f_moments": "none", "dimensions_of_bonding": 3, "is_polar": true, "nearest_neighbours_Å": {"Tb–F": 2.39, "Sm–F": 2.45, "Tb–C": 2.56}, "neighbours": {"Sm": "4 F (3 at 2.45 and 1 at 2.59 Å) and 3 C at 2.56 Å", "Tb": "4 F (3 at 2.39 and 1 at 2.46 Å) and 3 C at 2.56 Å", "C": "3 Tb at 2.56 Å and 3 Sm at 2.56 Å", "F1": "3 Tb at 2.39 Å and 1 Sm at 2.59 Å", "F2": "3 Sm at 2.45 Å and 1 Tb at 2.46 Å"}, "shortest_distances_of_other_pairs_Å": {"Sm–Tb": 3.51, "Sm–Sm": 3.73, "Tb–Tb": 3.73}, "lowest_mixture_of_other_formulas": [{"formula": "Sm2CF2", "space_group": "P-3m1", "share_of_atoms": 0.5, "formation_energy_eV_per_atom": -2.623, "structure_is_by_analogy": true}, {"formula": "Tb2CF2", "space_group": "P-3m1", "share_of_atoms": 0.5, "formation_energy_eV_per_atom": -2.713, "structure_is_by_analogy": true}], "energy_above_that_mixture_meV_per_atom": 3}, "structure": {"cell": {"a": 3.729, "c": 6.397}, "sites": [["Sm", "1a", 0, 0, 0], ["Tb", "1b", "1/3", "2/3", 0.4328], ["C", "1c", "2/3", "1/3", 0.2175], ["F", "1a", 0, 0, 0.5948], ["F", "1b", "1/3", "2/3", 0.817]], "relaxed_in": "r²SCAN", "before_relaxation": {"source": "a calculated one from the Open Quantum Materials Database", "space_group": "P3m1", "cell": {"a": 3.696, "c": 6.424}, "sites": [["Sm", "1a", 0, 0, 0], ["Tb", "1b", "1/3", "2/3", 0.4299], ["C", "1c", "2/3", "1/3", 0.2165], ["F", "1a", 0, 0, 0.5929], ["F", "1b", "1/3", "2/3", 0.8178]]}}, "notes_on_the_results": {"notes": ["Through its 3 C and 4 F, Sm shares edges with 6 Sm and 6 Tb, and corners with 3 Tb. Through its 3 C and 4 F, Tb shares edges with 6 Sm and 6 Tb, and corners with 3 Sm.", "The formation energy is relative to rhombohedral Sm, hcp Tb (taken without spin, though weak 5d moments would lower that metal by about 20 meV per atom in r²SCAN with 4f frozen), graphite and F₂ molecules.", "Holding 4f in the core leaves false steps in formation energy from one lanthanide to the next. The energy above the hull mostly cancels these steps. A frozen 4f shell overstates the lanthanides' contraction. In our r²SCAN tests against measured cells, insulators' volumes were typically 2% too large with Pr or Nd and 1 to 2% too small with Dy to Tm, against 0.5% too large with Y, La or Lu. Sm's empty 4f level may really lie below the conduction band, and narrow the gap. Tb's filled 4f level can really lie above the anions' bands, and narrow the gap greatly. Tb₂O₃'s measured optical gap is 3.8 eV (quoted by Gillen et al., arXiv:1208.0503), while in our test HSE06 gave 5.1 with Tb's 4f shell frozen. Sm is really divalent in salts such as its diiodide, but is held trivalent here. So this crystal may really lie above a mixture that holds Sm²⁺.", "No moments survive from a start with parallel spins.", "The band gap is indirect, from a point near k = (0, 0.06, 0.33) to M. The least direct gap lies at M. Here k is in the reciprocal axes of the conventional cell."]}, "run_times": {"relaxation_and_ground_state": ["The learned potential PET-OMat, first guess at the structure, which DFT may not use (5 atoms): 11 s on 4 vCPUs (AMD EPYC).", "Our DFT code, r²SCAN single point, 2 runs (5 atoms): 8 s (576 k-points) and 9 s (144 k-points, spin-polarised) on 4 vCPUs (Intel Xeon).", "Our DFT code, r²SCAN relaxation (5 atoms, 144 k-points, 6 steps): 8 s on 4 vCPUs (Intel Xeon).", "Our DFT code, r²SCAN single point with band energies, 3 runs (5 atoms, 144 k-points): from 8 s (bands at 42 k-points) to 10 s (bands at 125 k-points) on 4 vCPUs (Intel Xeon), summing to 26 s.", "Together these used 4.1 vCPU-minutes."]}}